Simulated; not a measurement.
{"formula": "Cu2CdSnSe2S2", "space_group": "C2", "property": "point defect", "of": {"defect": "Se vacancy"}, "method": {"name": "HSE06 supercell at one k-point, with the atoms held where r²SCAN left them after a search in PBEsol, and corrected for its size", "program": "VASP 6.6.1, with our DFT code for the band gap and the permittivities, and pydefect 0.10.1 for the correction", "known_error": "Seven anion vacancies' levels were 0.5 eV from measured ones on average."}, "notes": ["VASP then ran HSE06 on one of the defect's structures and on the perfect cell, with the atoms held. Those are the states that were stable in r²SCAN or might become so, and the hybrid hasn't tested any other charge. The valence-band top is the perfect cell's highest level, moved by r²SCAN's step from its k-point to the true top, and the gap of 0.9 eV is HSE06's by our DFT code. These values leave out spin–orbit coupling, which hardly changes the ground state's gap.", "The remaining notes are on the crystal's structure and ground state.", "r²SCAN puts Cu's and Ag's filled d levels too high, so such a compound's gap is typically 0.6 to 1.1 eV too narrow, and can close."], "caution": "Some of these results are doubtful; see the notes after them.", "structure": {"cell": {"a": 12.514, "b": 5.706, "c": 5.722, "beta": 116.73}, "sites": [["Cu", "4c", 0.2497, 0, 0.7203], ["Cd", "2a", 0, 0.992, 0], ["Sn", "2b", 0, 0.5105, 0.5], ["Se", "4c", 0.143, 0.2598, 0.8858], ["S", "4c", 0.1374, 0.7453, 0.3945]], "relaxed_in": "r²SCAN", "starting_structure": "a calculated one from the Open Quantum Materials Database"}, "values": {"host_band_gap_eV": 0.86, "stable_charges": [0], "further_charges_may_be_stable": true, "transition_levels": []}, "ground_state": {"method": "r²SCAN", "program": "our DFT code", "energy_above_hull_meV_per_atom": 16, "magnetic_order": "none"}, "notes_on_the_results": {"notes": ["Charges from +2 to 0 were calculated, in a supercell of 48 atoms whose images lie 10.6 Å apart. There, at one mean-value k-point, away from Γ, VASP relaxed six defect structures with PBEsol, and then, with r²SCAN, the best at each charge that the defect held. A relaxation stops, often at its first step in the second functional, once it is predicted to gain under 4 meV more in the first or 8 meV in the second, and that gain is counted. One that runs out of steps may have up to 50 meV left. The size correction (after Kumagai and Oba) uses a static permittivity of 12.2 to 12.8 by axis, from our DFT code's perturbation theory with r²SCAN. That functional gives this crystal a direct gap of only 0.12 eV, so the permittivity is a rough one, from a coarse k-mesh that avoids the points of high symmetry.", "The defect is neutral at every Fermi level, with no level found in the gap. No positive state was found to be stable in the gap. No negative state was found to be stable in the gap.", "Counting from the valence-band top, the study from r²SCAN's energies, in the same gap, has no level in the gap.", "At a charge of 0, its 2 nearest Cu (at first 2.45 Å away) move about 0.55 Å outwards, its nearest Sn (at first 2.56 Å away) moves about 0.55 Å inwards, and its nearest Cd (at first 2.65 Å away) moves about 0.35 Å inwards.", "No run was made at a negative charge, since the search stops where PBEsol shows no level of the defect's own for more electrons, so such a state isn't ruled out."]}, "run_times": {"this_property": ["Our DFT code, r²SCAN single point (8 atoms, 48 k-points): 10 s on 4 vCPUs (AMD EPYC).", "Our DFT code, HSE06 single point with band energies, 2 runs (8 atoms, 75 k-points): 2.0 min (bands at 1 k-point) and 2.0 min (bands at 5 k-points) on 16 vCPUs (AMD EPYC).", "Our DFT code, HSE06 single point (8 atoms, 75 k-points): 82 s on 16 vCPUs (AMD EPYC).", "Our DFT code, r²SCAN single point with band energies (8 atoms, 5×5×5 k-mesh, bands at 4 k-points): 16 s on 4 vCPUs (AMD EPYC).", "Our DFT code, r²SCAN DFPT permittivity and Born charges with their ground state (8 atoms, 48 k-points): 2.9 min on 16 vCPUs (AMD EPYC).", "Our DFT code, r²SCAN DFPT Γ-point phonons with their ground state (8 atoms, 48 k-points): 16 min on 16 vCPUs (AMD EPYC).", "pydefect, finite-size charge corrections, 3 runs: 3 s each on 4 vCPUs (AMD EPYC), summing to 9 s.", "Its runs, timed or not, include those on the perfect crystal, and the semilocal search for the defect's structures."]}}